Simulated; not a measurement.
{"formula": "KCu4(PO4)3", "space_group": "P-1", "property": "refractive index and optical absorption", "method": {"name": "r²SCAN by independent particles, moved to HSE06's gap, without excitons, local fields, phonons or spin–orbit coupling", "program": "dft", "known_error": "We have no test on magnets, and in our tests on 54 other crystals with direct gaps over 1.2 eV, it missed the refractive index measured below the gap by 3% on average."}, "notes": ["The onsets share the error of HSE06's gap. In our tests on nine magnetic oxides of copper, HSE06's gap was always wider than the measured one, by 1.4 eV on average.", "Coordinates of k are in the reciprocal axes of the conventional cell.", "The remaining notes are on the crystal's structure and ground state.", "r²SCAN can choose the wrong magnetic order, or give one to a crystal that really has none."], "caution": "Some of these results are doubtful; see the notes after them.", "structure": {"cell": {"a": 7.453, "b": 7.839, "c": 9.466, "alpha": 108.17, "beta": 113.16, "gamma": 92.29}, "sites": [["K", "2i", 0.1936, 0.3651, 0.175], ["Cu", "2i", 0.1943, 0.8797, 0.2153], ["Cu", "2i", 0.2377, 0.9683, 0.5801], ["Cu", "2i", 0.2357, 0.6009, 0.6017], ["Cu", "2i", 0.4748, 0.7086, 0.0503], ["P", "2i", 0.1173, 0.3534, 0.7512], ["P", "2i", 0.2012, 0.9504, 0.8881], ["P", "2i", 0.4742, 0.2476, 0.55], ["O", "2i", 0.008, 0.6505, 0.1553], ["O", "2i", 0.0155, 0.0349, 0.1546], ["O", "2i", 0.0492, 0.4825, 0.6524], ["O", "2i", 0.0959, 0.1603, 0.6333], ["O", "2i", 0.2248, 0.8499, 0.7272], ["O", "2i", 0.25, 0.825, 0.9929], ["O", "2i", 0.3188, 0.0681, 0.4483], ["O", "2i", 0.3374, 0.4381, 0.8751], ["O", "2i", 0.3415, 0.1348, 0.9815], ["O", "2i", 0.3743, 0.7583, 0.5271], ["O", "2i", 0.3786, 0.4124, 0.5465], ["O", "2i", 0.4141, 0.749, 0.2712]], "relaxed_in": "r²SCAN", "starting_structure": "a measured one from the Crystallography Open Database"}, "values": {"refractive_index_at_long_wavelengths": 1.77, "electronic_permittivity": 3.13, "refractive_index_at_589_nm": 1.81, "refractive_index_at_589_nm_by_polarisation": {"at 56° from c": 1.73, "at 36° from a": 1.82, "at 31° from b": 1.88}, "birefringence_at_long_wavelengths": 0.123, "birefringence_at_589_nm": 0.145, "abbe_number": 23, "onset_of_direct_absorption_at_1_per_μm_eV": 3.83, "onset_above_band_gap_eV": 0.09, "onset_of_direct_absorption_at_10_per_μm_eV": 4.06, "direct_absorption_at_589_nm_per_μm": 0, "efficiency_of_an_ideal_solar_cell_0.5_μm_thick_by_direct_absorption_percent": 0.2}, "ground_state": {"method": "r²SCAN", "program": "dft", "energy_above_hull_meV_per_atom": 2, "magnetic_order": "ferrimagnetic"}, "notes_on_the_results": {"notes": ["Every transition is moved up by 2.51 eV, which makes the least direct gap 3.82 eV, as in HSE06. The band gap in HSE06 is 3.75 eV, and without a phonon or the flip of a spin nothing is absorbed between the two.", "The transition across r²SCAN's least direct gap, at the zone-boundary point k = (0.5, −0.5, 0), is forbidden or nearly so: its Kane energy 2|p|²/m is under 0.01 eV. No transition at that point up to 3.0 eV higher has a mean Kane energy of 1 eV.", "The polarisations' onsets lie close together: their spread, from where one reaches 1 per μm to where all do, is 0.03 eV.", "Up to 11 eV, the mean ε₂, smoothed by 0.1 eV, has peaks of 2.0 at 4.4 eV and 1.2 at 6.5 eV.", "The shift exceeds the gap that it corrects, so the strength of the absorption near the edge is uncertain. Where that absorption is strong, the index is uncertain too, even at long wavelengths. In a magnet one shift for all transitions is crude, and those within an ion's own shell, which colour many such crystals, are missing. Local fields, which are strong in a molecule or a molecular ion, would lower the index most along its bonds, and can halve the birefringence.", "The remaining notes are on the crystal's structure and ground state.", "Its opposed Cu moments are equal, as in an antiferromagnet, and it counts as ferrimagnetic only because no symmetry relates their sites.", "Without a U, the gap in r²SCAN of a compound with moments on an open d shell can be several times too narrow."]}, "run_times": {"this_property": ["HSE06 single point with band energies (40 atoms, 18 k-points, bands at 10 k-points, spin-polarised): 75 s on 32 vCPUs (AMD EPYC).", "r²SCAN single point with independent-particle optics (40 atoms, 96 k-points, 48-point k-mesh for the optics, 280 bands, k·p interpolation between the k-points, spin-polarised): 2.4 min on 16 vCPUs (AMD EPYC).", "r²SCAN single point with independent-particle optics (40 atoms, 96 k-points, 1 k-point for the optics, 50 empty bands, spin-polarised): 2.8 min on 16 vCPUs (AMD EPYC).", "Together these used 2.0 vCPU-hours."]}}